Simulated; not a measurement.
{"film": "amorphous In–Zn oxide (In:Zn = 1:5)", "defect": "one added H", "method": "Plane-wave PAW DFT in VASP 6.6.1, with the potentials In_d, Ga_d_GW, Zn, O and H, at 450 eV, in a periodic amorphous cell of about 72 metal atoms, made self-consistent at the one k-point (¼, ¼, ¼). Each run begins with a rough one in PBEsol, which in a charged cell gives a BRMIX warning, as it starts from neutral atoms. Every run is a single point at a structure that r²SCAN relaxed in our DFT code, in a cell that a learned potential had quenched. A defect's structure is a minimum from a search about one site. It needn't be the lowest there, nor its charge the stable one. The cell has one defect for about 100 O, and a uniform background cancels any charge. Its O are matched to the perfect film's by the least movement, which also names any vacant site, and a distance from the defect is from the nearest of that site and its H. The O K edge is the absorption of X-rays by one O's 1s electron, in the dipole approximation, as the mean of three polarisations. The cell is made self-consistent, without spin, with a whole 1s electron or half of one taken from that O and from the cell, in the meta-GGA r²SCAN or LAK. With that density held, the empty levels are found at four special k-points. A line's energy is its level, plus the cost in total energy of the whole hole in the same functional, plus one constant for each method, which puts crystalline ZnO's highest peak at 537.6 eV, the median of seven published spectra, which span 1.1 eV. Lines are Gaussians, 1 eV wide at half height, and there are no vibrations or excitations of a second electron. Everything is for 528 to 548 eV. The edge is where the cross-section first reaches 0.25 Mb, the mean energy is weighted by it, and a peak is a maximum that stands out by 3% of the highest. An initial-state shift is the depth of r²SCAN's 1s level with no hole, less the mean in the perfect cell. For that, the levels of the half of the atoms that lie furthest from the defect are aligned with the perfect cell's. The O is the hydroxyl's, or at a vacancy the one within 4 Å whose level the vacancy changes most, up or down. It's compared with the O at the same site of the perfect film. A film's spectrum would be the mean over all its O. The initial-state shifts aren't corrected for the charged defect's periodic images or background. In, Ga and Zn count as bonded to O within 2.65, 2.35 and 2.5 Å, and to H within 2.45, 2.2 and 2.25, and H to O within 1.3.", "film's_making": "The film is modelled by 6 cubic, periodic and stoichiometric cells of 150 atoms, with no surface and no hydrogen of their own. A learned potential cooled each from a melt, at 30 K/ps from 1,900 to 700 K, at no pressure. Most compositions were cooled more slowly, but those like this one then tend to crystallise. 2 more of this film's cells were dropped for beginning to crystallise. r²SCAN relaxed the cells to zero pressure, though a cube keeps a shear stress of about 1 GPa, and aged them: it put a vacancy (neutral, and +2) or a proton at each O, or a hydride beside each metal atom, relaxed, undid that and relaxed again, and kept any form that was over 0.04 eV lower with no O–O or metal–metal bond. A wider search can still find lower ones. A sputtered or ALD film isn't made so, and its structure may differ.", "known_errors": "At three sites in r²SCAN with a whole hole, a 3×3×3 mesh in place of the four k-points changed the cross-section by 1% on average, and moved the edge and peaks by at most 0.1 eV, though a faint peak can come or go. No larger cell was tried, and no second code has repeated a spectrum.", "lab_check": "Six measured peaks of crystalline β-Ga₂O₃, In₂O₃ and Mg(OH)₂ were compared with our nearest ones. On the scale that we had fixed beforehand, from the highest peaks of ZnO and MgO, r²SCAN's with a whole hole were 1.0 eV off on average, or 30% of the peaks' spacing, which misses our bar of 15%. That matched different peaks of MgO, so after seeing the spectra we set the scale here on ZnO alone. On it the miss is 0.5 eV (15%) with a whole hole in either functional, which is no fresh test. Half a hole does as well on the oxides, but gives no separate first peak in the hydroxide. The heights weren't checked, and we found no measured spectrum of a film like these or of a defect.", "series": "O K edges: added H atoms in amorphous In–Zn oxide (In:Zn = 1:5)", "cell": {"name": "cell 3, site 88", "atoms_with_no_defect": "In12 Zn60 O78", "side_Å": 12.24, "film's_density_g/cm³": 5.92}, "charge": "+1", "hydrogen_is": "a hydroxyl", "atoms_within_4_Å_of_the_defect_or_described_below,_by_their_numbers_in_this_cell,_xyz_in_Å": "H 150: 0.00 0.00 0.00; O 126: -0.64 -0.07 0.80; O 127: 0.95 -0.10 -1.21; Zn 59: 0.44 -1.59 1.49; Zn 55: -0.33 1.03 -2.09; Zn 42: -2.01 -1.45 0.21; Zn 26: -1.36 1.97 0.92; O 113: -1.88 1.79 -1.15; Zn 24: 1.26 -1.88 -2.00; Zn 38: 2.85 0.22 -1.15; O 103: -0.92 -2.96 0.75; O 130: 2.18 -2.23 1.20; O 88: 0.79 2.70 -2.03; O 101: -3.11 -1.01 -1.39; Zn 63: 1.99 2.94 -0.56; O 136: 2.35 2.39 1.42; O 123: -0.81 2.06 2.94; Zn 21: -1.85 -1.63 -2.77; O 93: -0.44 -2.90 -2.32; O 85: -1.12 0.01 -3.61; O 120: 3.16 -1.81 -1.56", "about_this_form": ["A wider search in r²SCAN has since found a lower form at this site and charge.", "The film doesn't go back once this defect is undone, so its changes include a lasting rearrangement."], "O": "atom 126", "is": "a hydroxyl's O", "neighbours_(and_how_many_O_each_metal_has)": "Zn at 1.99 Å (4 O), Zn at 2.04 Å (4 O), Zn at 2.16 Å (5 O); H at 1.024 Å", "from_the_defect_Å": 1.02, "in_the_perfect_film": "Zn at 1.96 Å (4 O), Zn at 2.01 Å (4 O), Zn at 2.06 Å (4 O), Zn at 2.08 Å (5 O)", "moved_from_there_Å": 0.15, "initial-state_shift_in_r²SCAN_eV": 0.72, "of_which_the_change_from_the_perfect_film_eV": 0.75, "absorption_in_the_perfect_film": {"cross-section_in_Mb_at_every_0.5_eV_from_528_eV": {"r²SCAN, whole hole": "0.00 0.00 0.00 0.00 0.00 0.02 0.06 0.17 0.34 0.60 0.92 1.25 1.27 0.95 0.76 0.71 0.74 0.76 0.68 0.58 0.55 0.55 0.52 0.50 0.48 0.43 0.43 0.47 0.48 0.46 0.45 0.43 0.42 0.44 0.42 0.37 0.37 0.38 0.36 0.32 0.32", "r²SCAN, half a hole": "0.00 0.00 0.00 0.00 0.02 0.06 0.13 0.23 0.37 0.53 0.80 1.19 1.31 1.12 0.94 0.90 0.96 0.94 0.83 0.76 0.72 0.67 0.64 0.65 0.59 0.54 0.56 0.60 0.58 0.55 0.52 0.52 0.53 0.51 0.44 0.44 0.45 0.43 0.39 0.37 0.39", "LAK, whole hole": "0.00 0.00 0.00 0.00 0.00 0.02 0.08 0.20 0.40 0.69 1.03 1.26 1.14 0.84 0.71 0.68 0.72 0.72 0.64 0.56 0.54 0.54 0.52 0.49 0.46 0.41 0.40 0.44 0.46 0.45 0.44 0.42 0.41 0.42 0.41 0.36 0.36 0.37 0.35 0.31 0.31"}, "peaks_in_eV_(and_Mb)": {"r²SCAN, whole hole": "533.8 (1.32), 536.3 (0.76), 541.9 (0.48)", "r²SCAN, half a hole": "533.9 (1.33), 536.1 (0.97), 541.6 (0.60)", "LAK, whole hole": "533.6 (1.27), 536.2 (0.74), 541.9 (0.46)"}, "edge_eV": {"r²SCAN, whole hole": 531.76, "r²SCAN, half a hole": 531.59, "LAK, whole hole": 531.65}, "mean_energy_eV": {"r²SCAN, whole hole": 538.38, "r²SCAN, half a hole": 538.53, "LAK, whole hole": 538.29}}, "absorption_with_the_defect": {"cross-section_in_Mb_at_every_0.5_eV_from_528_eV": {"r²SCAN, whole hole": "0.00 0.00 0.00 0.00 0.00 0.00 0.00 0.01 0.03 0.09 0.20 0.36 0.57 0.85 1.08 1.02 0.84 0.75 0.72 0.74 0.75 0.77 0.89 1.01 1.04 0.95 0.83 0.71 0.65 0.62 0.58 0.53 0.51 0.46 0.41 0.42 0.39 0.35 0.34 0.32 0.33", "r²SCAN, half a hole": "0.00 0.00 0.00 0.00 0.00 0.00 0.01 0.03 0.07 0.14 0.22 0.31 0.46 0.70 0.99 1.05 0.95 0.86 0.81 0.78 0.69 0.63 0.63 0.70 0.82 0.96 1.03 1.05 1.07 1.05 0.98 0.89 0.71 0.59 0.58 0.55 0.47 0.44 0.41 0.39 0.43", "LAK, whole hole": "0.00 0.00 0.00 0.00 0.00 0.00 0.00 0.01 0.03 0.09 0.21 0.38 0.61 0.88 1.05 0.95 0.78 0.72 0.71 0.74 0.75 0.76 0.88 1.01 1.02 0.92 0.81 0.70 0.63 0.60 0.57 0.52 0.50 0.47 0.41 0.41 0.39 0.34 0.33 0.32 0.32"}, "peaks_in_eV_(and_Mb)": {"r²SCAN, whole hole": "535.1 (1.09), 539.8 (1.04)", "r²SCAN, half a hole": "535.4 (1.06), 542.1 (1.07)", "LAK, whole hole": "535.0 (1.05), 539.8 (1.03)"}, "edge_eV": {"r²SCAN, whole hole": 533.17, "r²SCAN, half a hole": 533.18, "LAK, whole hole": 533.14}, "mean_energy_eV": {"r²SCAN, whole hole": 539.57, "r²SCAN, half a hole": 540.11, "LAK, whole hole": 539.55}}, "change_from_the_perfect_film_eV": {"edge": {"r²SCAN, whole hole": 1.41, "r²SCAN, half a hole": 1.59, "LAK, whole hole": 1.49}, "mean energy": {"r²SCAN, whole hole": 1.19, "r²SCAN, half a hole": 1.58, "LAK, whole hole": 1.26}}, "run_times": ["r²SCAN ground state, with core levels and field gradients, in VASP, 2 runs (150 to 151 atoms): 295 to 383 s each on 16 vCPUs (AMD EPYC).", "r²SCAN single point with a core hole, and its absorption at that density, in VASP, 2 runs (150 to 151 atoms): 1,260 to 1,462 s each on 16 vCPUs (AMD EPYC).", "r²SCAN single point with half a core hole, and its absorption at that density, in VASP, 2 runs (150 to 151 atoms): 1,058 to 1,536 s each on 16 vCPUs (AMD EPYC).", "LAK single point with a core hole, and its absorption at that density, in VASP, 2 runs (150 to 151 atoms): 1,531 to 2,121 s each on 16 vCPUs (AMD EPYC).", "LAK ground state, with core levels and field gradients, in VASP, 2 runs (150 to 151 atoms): 450 to 459 s each on 16 vCPUs (AMD EPYC)."]}